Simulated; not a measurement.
{"formula": "TaNbO4", "space_group": "C2/m", "property": "band gap under pressure", "method": {"name": "r²SCAN, from cells of slightly less and more volume with the shape and atoms relaxed, at 0 K", "program": "our DFT code", "known_error": "In our tests of r²SCAN on nine mostly stiff crystals without moments, the gap's dE/d ln V was on average 1.0 eV from the measured one and its dE/dP 7 meV per GPa, though a soft crystal's error per GPa can be many times that."}, "notes": ["The slopes leave out spin–orbit coupling, which can change them."], "caution": "Some of these results are doubtful; see the notes after them.", "structure": {"cell": {"a": 13.19, "b": 3.872, "c": 6.874, "beta": 112.17}, "sites": [["Ta", "4i", 0.1939, 0, 0.267], ["Nb", "4i", 0.088, 0, 0.6561], ["O", "4i", 0.0657, 0, 0.3334], ["O", "4i", 0.1378, 0, 0.9872], ["O", "4i", 0.2678, 0, 0.6558], ["O", "4i", 0.359, 0, 0.3294]], "relaxed_in": "r²SCAN", "starting_structure": "a calculated one from the Open Quantum Materials Database"}, "values": {"gap_slope_with_pressure_meV_per_GPa": -6.2, "gap_slope_with_log_volume_eV": 1.16, "least_direct_gap_slope_with_log_volume_eV": 0.62, "hydrostatic_bulk_modulus_GPa": 186}, "ground_state": {"method": "r²SCAN", "program": "our DFT code", "energy_above_hull_meV_per_atom": 58, "band_gap_eV": 0.28, "band_gap_with_spin_orbit_eV": 0.28, "magnetic_order": "none"}, "notes_on_the_results": {"notes": ["With 1% less and more volume (steps of 0.01 in ln V), and the shape and atoms relaxed, the pressure changes by +1.90 and −1.82 GPa, which is a bulk modulus of 186 GPa. Each 1% of volume changes a by 0.26%, b by 0.31% and c by 0.39%, and the angles too.", "The r²SCAN gap changes by −12 meV when squeezed and by +12 meV when stretched, so dE/d ln V is 1.16 eV and dE/dP is −6.2 meV per GPa.", "The least direct gap changes by −6 meV when squeezed and by +6 meV when stretched, so its dE/d ln V is 0.62 eV and its dE/dP is −3.3 meV per GPa.", "A slope of under 1 eV in the volume is within the method's error, so even its sign is unsure.", "The remaining notes are on the crystal's structure and ground state.", "Only estimates put some other structures of this formula higher, so one may still be lower. They rest partly on stored DFT results in our DFT code's r²SCAN+rVV10 and VASP's r²SCAN, shifted by a fit to the scale of our DFT code's r²SCAN, and partly on a structure that a learned potential relaxed, and DFT didn't.", "In r²SCAN, a gap as narrow as this crystal's is often half the real one, or less."]}, "run_times": {"this_property": ["Our DFT code, r²SCAN relaxation in a fixed cell, 9 runs (12 atoms, 270 k-points): from 12 s (3 steps) to 21 s (5 steps) on 16 vCPUs (AMD EPYC), summing to 2.4 min.", "Our DFT code, r²SCAN single point with band energies, 3 runs (12 atoms, bands at 217 k-points): from 9 s (160 k-points) to 10 s (144 k-points) on 16 vCPUs (AMD EPYC), summing to 28 s.", "Together these used 46 vCPU-minutes."]}}